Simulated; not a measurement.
{"formula": "Mg2Ir5PtB2", "space_group": "P4/mbm", "property": "optical response and colour of a metal", "method": {"name": "r²SCAN", "program": "dft", "known_error": "In our tests on 21 metals, its reflectance near 633 nm missed the measured one by 4 percentage points in the median, but by 19 to 28 in copper, TiN and AuAl₂, and in an earlier test by 38 in VN."}, "notes": ["The spectrum is that of independent particles, without local fields or spin–orbit coupling. The free electrons' damping isn't calculated, but taken as 0.1 eV. The transitions between bands are smeared by 0.1 eV, and their lifetimes, which would smooth peaks and dips, are left out.", "A reflectance is a flat surface's at normal incidence, and the colour is that of its mirror reflection in daylight. They and ε are means over polarisations. The film is free-standing and has that mean ε, and the sunlight is AM1.5G. The sphere is far smaller than the wavelength, and a value for a range is a mean over photon energy.", "The lowest plasmon is taken as the first energy at which ε₁ rises through zero with an ε₂ under 2, or under 5 if that zero is sharp. The strongest peak of energy loss can lie far higher. Over 8 eV ε₁ often grazes zero, so the plasmon can be many eV wide, and another zero could have counted. Its energy hasn't been tested against measurement."], "structure": {"cell": {"a": 9.584, "c": 2.917}, "sites": [["Mg", "4g", 0.1776, 0.6776, 0], ["Ir", "2c", 0, 0.5, 0.5], ["Ir", "8j", 0.0721, 0.223, 0.5], ["Pt", "2a", 0, 0, 0], ["B", "4g", 0.3772, 0.8772, 0]], "relaxed_in": "r²SCAN", "starting_structure": "a calculated one from the Alexandria database"}, "values": {"unscreened_plasma_energy_of_free_electrons_eV": 4.05, "least_unscreened_plasma_energy_over_polarisations_eV": 2.81, "polarisation_of_plasmon_and_onset": "along c", "lowest_plasmon_eV": 16.99, "interband_onset_eV": null, "reflectance_percent": {"450 nm": 52, "550 nm": 58, "633 nm": 59, "650 nm": 59}, "permittivity_at_633_nm": {"ε1": -0.07, "ε2": 27}, "interband_ε2": {"0.5 eV": 54, "0.75 eV": 22, "1 eV": 21, "1.25 eV": 28, "1.5 eV": 25, "2 eV": 26, "3 eV": 13, "5 eV": 8.6}, "plasmonic_quality_−ε1/ε2_at_633_nm": 0.0, "colour_CIELAB": {"L*": 80, "a*": -1, "b*": 4, "C*": 4}, "sunlight_absorbed_by_an_opaque_piece_percent": 42, "daylight_through_a_10_nm_film_percent": 19, "width_of_hyperbolic_range_eV": 0.0, "absorption_of_a_small_sphere_in_water_um2_per_um3": {"400 to 700 nm": 14, "700 to 1350 nm": 4.1}, "mean_interband_ε2_from_800_to_2500_nm": 27}, "ground_state": {"method": "r²SCAN", "program": "dft", "energy_above_hull_meV_per_atom": 66, "magnetic_order": "none"}, "notes_on_the_results": {"notes": ["The free electrons' plasma energy is 4.05 eV (2.8 across c and 5.8 along c). The plasmon is given for light polarised along c, where the crystal conducts best. That polarisation's ε₁ first rises through zero at 1.16 eV, but with an ε₂ of 31 that is too damped to count as a plasmon. The lowest zero that is sharp, or has little loss, is the plasmon at 16.99 eV.", "Up to 8 eV, the mean ε₂ of the transitions between bands has a local peak of 32 at 1.8 eV. For light polarised along c, the ε₂ of the transitions between bands is already over 1 at 0.3 eV, the lowest energy that is looked at, so no onset is given. A clear window, in which it stays under 1 just above the plasmon, is looked for only where the plasmon lies under 5 eV.", "At 633 nm, by axis, ε is 0.42 + 30i across c and −1.1 + 22i along c. Depending on the polarisation, it reflects 60% across c and 56% along c, a contrast of 3 points by the unrounded values.", "The absorption of a small sphere of it in water has no strong, clear peak between 0.5 and 5 eV, but rises to 57 μm² per μm³ by 5 eV. The sphere's plasmon needs ε₁ near −3.5 and a small ε₂.", "From 2.96 eV to 4.06 eV, ε₁ is negative for one polarisation and positive for another, and that is the widest of several such stretches. But to count as hyperbolic it has to be larger in size than ε₂ in both, and no such range is 0.05 eV wide. Within that stretch it comes nearest at 3.85 eV, where ε is 1.6 + 13i across c and −1.4 + 11i along c."]}, "run_times": {"this_property": ["r²SCAN single point with independent-particle optics (20 atoms, 256 k-points, 277 bands, k·p interpolation between the k-points): 6.0 min on 4 vCPUs (Intel Xeon)."]}}